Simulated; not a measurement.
{"formula": "Sr3CoN3", "space_group": "P6_3/m", "property": "Bader charges", "method": {"name": "r²SCAN, with Bader's analysis of the density", "program": "our DFT code", "known_error": "In our tests on over 100 crystals, our DFT code's and VASP's mean charges of an element differed by 0.01 e in the median, and by about 0.3 e at most, in perchlorates, where our DFT code's match a calculation with all the electrons."}, "notes": ["A Bader charge is not an oxidation state: in a salt it's usually smaller, and in an alloy it also counts how the atoms share the space.", "Our own script averages the atoms' charges, and gives any maximum of the density on a bond between two like atoms of a non-metal or metalloid to those atoms.", "The remaining notes are on the crystal's structure and ground state.", "r²SCAN can choose the wrong magnetic order, or give one to a crystal that really has none."], "caution": "The crystal's structure or ground state is in some doubt; see the notes after the results.", "structure": {"cell": {"a": 7.611, "c": 5.277}, "sites": [["Sr", "6h", 0.3649, 0.0777, 0.25], ["Co", "2c", "1/3", "2/3", 0.25], ["N", "6h", 0.1097, 0.6941, 0.25]], "relaxed_in": "r²SCAN", "starting_structure": "a calculated one from the Materials Project"}, "values": {"mean_charges_e": {"Sr": 1.42, "Co": 0.74, "N": -1.67}, "mean_basin_volumes_Å3": {"Sr": 19.6, "Co": 14.8, "N": 19.6}}, "ground_state": {"method": "r²SCAN", "program": "our DFT code", "energy_above_hull_meV_per_atom": 0, "magnetic_order": "antiferromagnetic", "kind_of_order_is_decided_in_this_method": false}, "notes_on_the_results": {"notes": ["The remaining notes are on the crystal's structure and ground state.", "The magnetic order is undecided, since the states that were compared may fill their orbitals differently.", "Calculated moments can open a gap as narrow as this crystal's in one that is really a metal, as r²SCAN's do in TaSe₂, though a real gap may also be wider."]}, "run_times": {"this_property": ["Our DFT code, r²SCAN single point with Bader charges (28 atoms, 80 k-points, spin-polarised): 33 s on 16 vCPUs (AMD EPYC)."]}}